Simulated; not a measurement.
{"property": "binding of a point defect to a dislocation", "host": "Si", "host_structure": "diamond-cubic", "dislocation": "Frank partial of vacancy type", "burgers_vector": "1/3⟨111⟩, 3.14 Å long", "line": "⟨110⟩", "fault_plane": "{111}", "form": "5/7 ring, with every atom fourfold (rings as seen along the line), which in r²SCAN lies 0.07 eV/Å above the lowest form found", "defect": "Pd in place of Si", "series": ["Substitutes for Si, and its vacancy, at the Frank partial of vacancy type in Si, by defect", "Pd in place of Si at the dislocations of Si, by dislocation", "Substitutional Pd at the Frank partial of vacancy type in diamond-cubic elements, by host"], "definition": "The defect's energy in the perfect crystal less that at its best place found at the core, each over the same cell without it, so that a positive value means attraction. The defect is defined by the atoms added and removed, and may take any shape. The main value has the Fermi level at the middle of each method's own gap, and on each side the charge that HSE06 makes stable there, among those found. The cores' own bands keep their filling.", "cell": "A periodic cell of 616 atoms, 15.4 Å long along the line, has two straight dislocations of opposite sign, joined by a ribbon of intrinsic stacking fault. Each lies 16 Å from the nearest other, and the cell was strained to cancel its mean stress, except along the line. One dislocation takes the defect.", "method": "Plane-wave PAW DFT in our DFT code, at 0 K, with no vibrations or spin–orbit coupling. Every run has a cutoff of 330 eV (the middle of its fade, and below the program's default for many elements) and Gaussian smearing of 0.01 eV. r²SCAN relaxed the structures, at its own lattice. The values in HSE06 and a dielectric-dependent r²SCAN hybrid (8.5% exact exchange, which is 1/ε∞ in r²SCAN) are single points on those. Each supercell's energy follows our DFT code's search for lower electronic states, magnetic ones included. The reference is a perfect supercell of 576 atoms with the same length along the line. Forces are under 0.02 eV/Å, at the k-point (¼, ¼, ¼). Charged cells have Kumagai and Oba's correction, with r²SCAN's static permittivity (a mean of 11.7), and the two cells are aligned by the potential at the atoms farthest from the cores. A charge counts only where our own test finds its carriers bound to the defect, and not spread through the cell or along a core. A carrier that only a hybrid's own relaxation would trap is missed.", "search": "At the core the learned potential PET-MAD made 65 relaxations, from unlike sites and from random leaps. At each charge of the main search another learned potential relaxed 45 starts. DFT relaxed 18 structures: the lowest of those and some sites picked for their strain or bonding, and at other charges its own lowest and some with a bond opened. The perfect crystal was searched likewise, with 6 in DFT.", "known_errors": "This kind of calculation missed its small check against measurements. In Si, r²SCAN binds neutral O 44% and neutral B 90% more strongly than measured, and neutral Au 53% more weakly, though measurements average over sites. A weaker check of sites, mostly against images of nitride alloys, passed with 9 of 10: in eight cases in GaN, AlN and diamond (four from one experiment) r²SCAN puts the solute on the observed side of the core, as its size alone would, and in GaN it picks the dislocation that gathers more Al, but not the one that gathers more Mg. Binding energies in other hosts, and the charge levels, are unchecked. In 15 repeats, a cell with 1.8 times the atoms changed r²SCAN's binding by 0.025 eV (3%) on average, and by up to 0.08 eV (20%) for a charged dopant in GaAs. In 5, a longer line changed it by 0.016 eV (1%) on average. In 29 random cases, two searches from different seeds, one twice as wide and neither with exchanges of atoms, gave main values within 0.05 eV in 25. For a vacancy and an interstitial in SiC they differed by 0.6 and 0.7 eV (19 and 66%). In 6 cases the energy at some charge differed by over 0.1 eV, so the other charges and the levels are less sure. On 67 bindings in 14 semiconductors, r²SCAN in VASP differed by 0.024 eV (2%) on average, and at most by 0.18 eV (43%), for Cu in InP. That leaves out five in which VASP ended in another spin state, and those in which it gave no value. In 58 tests of r²SCAN, PBEsol and RPBE on small cells, these settings gave forces within 0.5% of those at 600 eV with the default cores.", "charge": {"at_the_core": 0, "in_the_perfect_crystal": 0}, "binding_energy_eV": {"r²SCAN": 1.79, "HSE06": 1.97, "dielectric-dependent r²SCAN hybrid": 1.86}, "agreement": "All find attraction. They span 0.18 eV, or 10% of their mean size.", "by_charge": {"+2": {"r²SCAN at the core": "leaves holes in a band", "r²SCAN in the perfect crystal": "4 Si at 2.38–2.39 Å, 0.0 μB"}, "+1": {"r²SCAN at the core": "5 Si at 2.34–2.64 Å, 1.0 μB", "r²SCAN in the perfect crystal": "4 Si at 2.36–2.38 Å, 1.0 μB", "binding_eV": {"r²SCAN": 1.7, "HSE06": 1.92}}, "0": {"r²SCAN at the core": "5 Si at 2.33–2.62 Å, 0.0 μB", "r²SCAN in the perfect crystal": "4 Si at 2.34–2.36 Å, 0.0 μB", "binding_eV": {"r²SCAN": 1.79, "HSE06": 1.97}}, "−1": {"r²SCAN at the core": "4 Si at 2.36–2.43 Å, 1.0 μB", "r²SCAN in the perfect crystal": "4 Si at 2.32–2.35 Å, 1.0 μB", "binding_eV": {"r²SCAN": 2.03, "HSE06": 2.14}}, "−2": {"r²SCAN at the core": "4 Si at 2.34–2.44 Å, 0.0 μB", "r²SCAN in the perfect crystal": "4 Si at 2.32 Å, 0.0 μB, and metastable, as freeing carriers to a band gains 0.24 eV"}}, "charge_levels": {"about": "Transitions between the charges that count, in eV above the perfect crystal's valence edge, so with no shallow, hydrogen-like ones. HSE06 has only the charges that r²SCAN makes stable, or nearly so, in or near its gap, at the core or in the crystal. The core's are given only within the window in which the clean core stays neutral, as judged by the clean array's bands and by opening a bond to trap two carriers.", "r²SCAN": {"crystal's_gap": 0.77, "in_the_perfect_crystal": {"+1/0": 0.24, "0/−1": 0.66}, "window": [0.15, 0.54], "at_the_core": {"0/−1": 0.42}, "binding_eV_with_the_Fermi_level_at_the_window's_ends": [1.7, 1.91]}, "HSE06": {"crystal's_gap": 1.15, "in_the_perfect_crystal": {"+2/+1": 0.07, "+1/0": 0.36, "0/−1": 0.87}, "window": [0.17, 0.92], "at_the_core": {"+1/0": 0.31, "0/−1": 0.7, "−1/−2": 0.86}, "binding_eV_with_the_Fermi_level_at_the_window's_ends": [1.92, 2.2]}}, "by_place": {"about": "r²SCAN's binding at each unlike place that it relaxed, with the charge 0 there and in the perfect crystal.", "columns": ["x from the core's middle (Å)", "y", "the clean site's volume (% over the crystal's)", "nearest atoms", "binding (eV)"], "rows": [[-0.2, 1.0, -5.0, "5 Si at 2.33–2.62 Å", 1.79], [1.7, -1.1, 5.8, "4 Si at 2.38–2.45 Å", 1.73], [0.0, 0.0, -3.4, "5 Si at 2.36–2.64 Å", 1.65], [-2.3, 1.1, -10.0, "6 Si at 2.37–2.61 Å", 1.02], [2.5, 2.5, 9.8, "4 Si at 2.38–2.53 Å", 0.9], [-7.4, 10.7, 0.2, "4 Si at 2.33–2.36 Å", 0.3, "between the dislocations"]]}, "structures_in_r²SCAN": {"about": "Of the main states. Atoms are given in Å from the guest, with z along the line, and at the core y normal to {111}. The crystal's nearest neighbours are 2.36 Å apart. A Löwdin charge depends on its basis, and suits only a comparison of the two places.", "clean_core": {"period_ang": 3.85, "in_7.70_ang_of_line": {"rings_of_3_4_5_or_7_atoms": {"5": 4, "7": 6}, "atoms_without_their_four_usual_neighbours": {}}, "shortest_and_longest_bonds_ang": {"Si–Si": [2.26, 2.56]}, "least_and_greatest_bond_angle_deg": [85, 134]}, "at_the_core": {"ang_from_the_core's_middle": 1.0, "side": "level with its middle", "clean_site's_Voronoi_volume_percent_over_the_crystal's": -5.0, "clean_site's_neighbours": {"Si": 4}, "electron's_potential_energy_at_the_clean_site_over_the_far_atoms'_eV": 0.25, "nearest_atoms": "5 Si at 2.33–2.62 Å", "ang_off_its_site": 0.63, "host_atoms_that_moved_over_0.3_bonds": 0, "Lowdin_charge_e": 0.41, "moment_added_to_the_cell_muB": 0.0, "atoms": ["Pd 0.00 0.00 0.00", "Si -0.11 -1.08 -2.06", "Si -0.69 2.26 -0.33", "Si 0.08 -1.23 2.10", "Si -2.42 0.11 -0.23", "Si 1.80 -1.79 -0.66", "Si 1.72 2.47 -0.48", "Si 3.08 -0.93 1.23", "Si -2.64 -2.22 -0.29", "Si 2.86 1.57 1.42", "Si -1.58 -2.84 1.70", "Si -0.56 0.06 3.91", "Si -1.53 3.27 1.64", "Si -1.61 -2.88 -2.28", "Si -0.75 0.18 -3.94", "Si 2.86 -0.93 -2.67", "Si 2.83 1.58 -2.46", "Si -3.70 0.64 1.66", "Si 2.04 -2.03 3.07"]}, "in_the_perfect_crystal": {"nearest_atoms": "4 Si at 2.34–2.36 Å", "ang_off_its_site": 0.14, "host_atoms_that_moved_over_0.3_bonds": 0, "Lowdin_charge_e": 0.38, "moment_added_to_the_cell_muB": 0.0, "relaxation_volume_from_the_cell's_pressure_ang3": -2.1, "atoms": ["Pd 0.00 0.00 0.00", "Si -0.22 2.32 -0.19", "Si 1.21 -0.98 1.76", "Si -2.25 -0.68 -0.17", "Si 1.09 -0.87 -1.91", "Si -0.01 -0.08 3.63", "Si 2.09 3.01 -0.13", "Si -1.19 3.12 1.79", "Si -2.20 -3.08 -0.13", "Si -3.38 -0.02 1.79", "Si 3.36 -0.09 1.83", "Si -0.03 -0.05 -3.87", "Si 3.31 -0.07 -2.01", "Si 1.13 -3.29 1.84", "Si 1.10 -3.21 -2.02", "Si -1.22 3.17 -2.11", "Si -3.41 -0.01 -2.08"]}}, "run_times": ["r²SCAN relaxation of the host alone in the dipole's cell, with a search for lower electronic states, in our DFT code (616 atoms): 462 s on 32 vCPUs (AMD EPYC).", "a search of a defect's sites and shapes, with the learned potential PET-MAD, 2 runs (576 to 616 atoms): 329 to 359 s each on 16 vCPUs (AMD EPYC, Intel Xeon).", "r²SCAN relaxation of the defect in the dipole's cell, with a search for lower electronic states, in our DFT code, 18 runs (616 atoms): 42 to 145 s each on one H100.", "relaxations with a learned potential, and not DFT, 10 runs (576 to 616 atoms): 3 to 18 s each on one shared H100.", "r²SCAN relaxation of the host after the guest has left, in the dipole's cell, with a search for lower electronic states, in our DFT code, 4 runs (616 atoms): 28 to 31 s each on one H100.", "HSE06 single point of the defect in the dipole's cell, with a search for lower electronic states, in our DFT code, 4 runs (616 atoms): 63 to 67 s each on one H100.", "HSE06 single point of the host alone in the dipole's cell, with a search for lower electronic states, in our DFT code (616 atoms): 51 s on one H200.", "r²SCAN relaxation of carriers that the clean core traps, in the dipole's cell, with a search for lower electronic states, in our DFT code, 2 runs (616 atoms): 401 to 707 s each on 32 vCPUs (AMD EPYC).", "dielectric-dependent r²SCAN hybrid single point of the defect in the dipole's cell, with a search for lower electronic states, in our DFT code (616 atoms): 76 s on one H100.", "dielectric-dependent r²SCAN hybrid single point of the host alone in the dipole's cell, with a search for lower electronic states, in our DFT code (616 atoms): 67 s on one H200.", "r²SCAN relaxation of the host alone in the perfect supercell, with a search for lower electronic states, in our DFT code (576 atoms): 321 s on 32 vCPUs (AMD EPYC).", "r²SCAN relaxation of the defect in the perfect supercell, with a search for lower electronic states, in our DFT code, 6 runs (576 atoms): 46 to 73 s each on one H100.", "HSE06 single point of the defect in the perfect supercell, with a search for lower electronic states, in our DFT code, 5 runs (576 atoms): 55 to 68 s each on one H100.", "HSE06 single point of the host alone in the perfect supercell, with a search for lower electronic states, in our DFT code (576 atoms): 47 s on one H100.", "dielectric-dependent r²SCAN hybrid single point of the defect in the perfect supercell, with a search for lower electronic states, in our DFT code (576 atoms): 93 s on one H100.", "dielectric-dependent r²SCAN hybrid single point of the host alone in the perfect supercell, with a search for lower electronic states, in our DFT code (576 atoms): 56 s on one H200."]}